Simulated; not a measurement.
{"formula": "Li2AgSiF8", "space_group": "Cmmm", "property": "relaxed structure and formation energy", "method": {"name": "r²SCAN", "program": "dft", "known_error": "On oxides and halides in our tests, it missed measured formation enthalpies by 0.07 eV per atom and volumes by 1% on average. Its competing phases and elements may have used any of our builds. Put on one zero, their energies agreed within 0.13 meV per atom in nine of ten, but about one magnetic run in fifty ended in another state."}, "notes": ["A learned potential took the relaxation's first steps, and DFT finished it. No distortion of lower symmetry was looked for, except any that an order of spins or orbitals brings, so the crystal may be unstable against one.", "The hull is built from a list of measured and predicted phases of these elements, in the same method. Most of those were relaxed by a learned potential and then loosely by DFT, which in a few left the potential's cell as it was.", "In our tests the cohesive energies of 22 transition metals missed by 0.4 eV per atom on average, and a compound carries its elements' errors in proportion.", "A label such as F1 counts that element's sites, in the structure's order.", "The formation energy is relative to bcc Li, fcc Ag, diamond Si and F₂ molecules.", "Our list of phases has no other structure of this formula, so none was compared.", "Its gap is called direct or indirect in the zone of the magnetic cell, which is twice as large as the crystal's primitive cell and folds its bands.", "r²SCAN can choose the wrong magnetic order, or give one to a crystal that really has none."], "caution": "Some of these results are doubtful; see the notes after them.", "structure": {"cell": {"a": 6.318, "b": 6.413, "c": 6.454}, "sites": [["Li", "4k", 0, 0, 0.2502], ["Ag", "2b", 0.5, 0, 0], ["Si", "2c", 0.5, 0, 0.5], ["F", "4i", 0, 0.1864, 0], ["F", "4j", 0, 0.2381, 0.5], ["F", "8o", 0.3104, 0, 0.3117]], "relaxed_in": "r²SCAN", "before_relaxation": {"source": "a calculated one from the Alexandria database", "space_group": "Cmmm", "cell": {"a": 6.499, "b": 6.503, "c": 6.569}, "sites": [["Li", "4k", 0, 0, 0.2532], ["Ag", "2b", 0.5, 0, 0], ["Si", "2c", 0.5, 0, 0.5], ["F", "4i", 0, 0.1851, 0], ["F", "4j", 0, 0.2379, 0.5], ["F", "8o", 0.3128, 0, 0.3129]]}}, "values": {"formation_energy_eV_per_atom": -2.822, "energy_above_hull_meV_per_atom": 48, "cohesive_energy_eV_per_atom": 4.3, "band_gap_eV": 1.3, "gap_is_direct": false, "least_direct_gap_eV": 1.34, "density_g_per_cm3": 3.83, "volume_Å3_per_atom": 10.9, "magnetic_order": "antiferromagnetic", "kind_of_order_is_decided_in_this_method": true, "net_moment_μB_per_formula_unit": 0.0, "dimensions_of_bonding": 3, "is_polar": false, "nearest_neighbours_Å": {"Si–F": 1.68, "Li–F": 2.0, "Ag–F": 2.01}, "neighbours": {"Li": "6 F (2 at 2.00, 2 at 2.01 and 2 at 2.22 Å) [LiF₆ octahedron, uneven bonds, angles 73 to 100°]", "Ag": "6 F (2 at 2.01 and 4 at 2.34 Å, the nearest two 180° apart)", "Si": "6 F (2 at 1.68 and 4 at 1.71 Å) [SiF₆ octahedron]", "F1": "2 Li at 2.01 Å and 1 Ag at 2.01 Å", "F2": "1 Si at 1.68 Å and 2 Li at 2.22 Å", "F3": "1 Si at 1.71 Å, 1 Li at 2.00 Å and 1 Ag at 2.34 Å"}, "shortest_distances_of_other_pairs_Å": {"Li–Li": 3.22, "Ag–Si": 3.23, "Li–Si": 3.55, "Li–Ag": 3.55}, "lowest_mixture_of_other_formulas": [{"formula": "Li2SiF6", "space_group": "P321", "share_of_atoms": 0.75, "formation_energy_eV_per_atom": -3.384, "structure_is_from": "the Materials Project"}, {"formula": "AgF2", "space_group": "Pbca", "share_of_atoms": 0.25, "formation_energy_eV_per_atom": -1.328, "structure_is_from": "the Materials Project"}], "energy_above_that_mixture_meV_per_atom": 48}, "notes_on_the_results": {"notes": ["Through its 6 F, Li shares edges with 2 Li, and corners with 4 Ag and 4 Si. Through its 6 F, Ag shares edges with 2 Si, and corners with 8 Li. Through its 6 F, Si shares edges with 2 Ag, and corners with 8 Li.", "Without a U, the gap in r²SCAN of a compound with moments on an open d shell can be several times too narrow."]}, "run_times": {"relaxation_and_ground_state": ["The learned potential PET-MAD, first guess at the structure, which DFT may not use (12 atoms): 17 s on 4 vCPUs (AMD EPYC).", "r²SCAN single point, 10 runs: from 7 s (12 atoms, 96 k-points, light settings) to 27 s (12 atoms, 256 k-points, spin-polarised) on 4 vCPUs (Intel Xeon), summing to 2.3 min.", "r²SCAN single point, 3 runs (24 atoms, spin-polarised): from 6 s (48 k-points, light settings) to 18 s (128 k-points) on 16 vCPUs (Intel Xeon), summing to 31 s.", "r²SCAN relaxation (12 atoms, 150 k-points, spin-polarised, 7 steps): 7 s on 16 vCPUs (Intel Xeon).", "r²SCAN single point with band energies, 2 runs (24 atoms, 128 k-points, spin-polarised): 23 s (bands at 97 k-points) and 33 s (bands at 96 k-points) on 16 vCPUs (Intel Xeon).", "Together these used 35 vCPU-minutes."]}}